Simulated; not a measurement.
{"formula": "CsBaUO4", "space_group": "I4mm", "property": "magnetic ground state among collinear orders", "method": {"name": "r²SCAN+U (U = 1 eV on uranium)", "program": "dft", "known_error": "On oxides and halides of Ce and uranium we have tested it on only two measured magnets, which are too few to give its error."}, "notes": ["The moments are spins alone, and a site's is that within a sphere whose radius is about 0.4 of its atom's shortest bond.", "A label such as O1 counts that element's sites, in the structure's order.", "The values with spin–orbit coupling rest on a further run, with no atom moved and the spins started along c. All the others leave it out. A small change in an actinide's spin doesn't show that the coupling matters little.", "The moments on uranium are the spins alone, without the orbital moment, which opposes the spin and is usually as large or larger. The real moments on uranium, and their order, may be quite different, or they may vanish.", "In our tests on UO₂, CeO₂ and CeF₃, the gap in r²SCAN+U was about 1 to 3 eV too narrow (against the measured gaps in Chen and Kaltsoyannis, J. Phys. Chem. C 126, 11426, 2022; Lukens et al., Chemical Science, 2023; and Itoh et al., Journal of Luminescence, 2009).", "With spin–orbit coupling a gap in r²SCAN+U is usually too narrow, so it needn't be nearer the real one than the gap without."], "caution": "Some of these results are doubtful; see the notes after them.", "structure": {"cell": {"a": 4.447, "c": 13.861}, "sites": [["Cs", "2a", 0, 0, 0], ["Ba", "2a", 0, 0, 0.2974], ["U", "2a", 0, 0, 0.6507], ["O", "2a", 0, 0, 0.5034], ["O", "2a", 0, 0, 0.798], ["O", "4b", 0, 0.5, 0.1667]], "relaxed_in": "r²SCAN+U (U = 1 eV on uranium)", "starting_structure": "a calculated one from the Alexandria database"}, "values": {"magnetic_order": "antiferromagnetic", "kind_of_order_is_decided_in_this_method": true, "net_moment_μB_per_formula_unit": 0.0, "site_moments_μB": {"U": [0.86, -0.86], "O1": [0.04, -0.04], "O2": [0.04, -0.04]}, "with_spin_orbit": {"sizes_of_spin_moments_μB": {"U": 0.81}}, "without_it_on_the_same_k_points": {"sizes_of_spin_moments_μB": {"U": 0.86}}, "list_of_orders": [{"order": "the ground state's order (spins opposed in all of the U–U pairs at 4.45 Å and half at 7.61 Å)", "energy_meV_per_magnetic_atom": -4.2}, {"order": "spins opposed in half of the U–U pairs at 4.45 Å and half at 7.61 Å", "energy_meV_per_magnetic_atom": -2.1}, {"order": "parallel spins", "energy_meV_per_magnetic_atom": 0}, {"order": "spins opposed in none of the U–U pairs at 4.45 Å and all at 7.61 Å", "energy_meV_per_magnetic_atom": 0.0}]}, "ground_state": {"method": "r²SCAN+U", "program": "dft", "energy_above_hull_meV_per_atom": 33}, "notes_on_the_results": {"notes": ["By their coarse meshes of k-points, the list's energies can be several meV off.", "Spins are opposed in all of the U–U pairs at 4.45 Å and in none at 6.29 Å. The spins form alternating (110) layers, 3.1 Å apart. The pairs that O bridges at over 140° are U–O–U at 4.45 Å (169°), all opposed.", "This is the lowest state found from five collinear starts. The list's distances and energies, per U, are from rougher runs with fewer k-points, on the structure relaxed from parallel spins. With the full k-points, and relaxed only where that promised a gain, this state lies 4.2 meV per U below parallel spins. Relaxing this order promised next to no gain, so its structure is the one to which the parallel start relaxed. The list leaves out the state without moments, which lies at +855.", "The electrons with a U may settle in several states, and this is the lowest that a search found in this cell."]}}